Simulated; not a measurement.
{"film": "amorphous Ga–Zn oxide (Ga:Zn = 1:5)", "defect": "an oxygen vacancy", "method": "Plane-wave PAW DFT in VASP 6.6.1, with the potentials In_d, Ga_d_GW, Zn, O and H, at 450 eV, in a periodic amorphous cell of about 72 metal atoms, made self-consistent at the one k-point (¼, ¼, ¼). Each run begins with a rough one in PBEsol, which in a charged cell gives a BRMIX warning, as it starts from neutral atoms. Every run is a single point at a structure that r²SCAN relaxed in our DFT code, in a cell that a learned potential had quenched. A defect's structure is a minimum from a search about one site. It needn't be the lowest there, nor its charge the stable one. The cell has one defect for about 100 O, and a uniform background cancels any charge. Its O are matched to the perfect film's by the least movement, which also names any vacant site, and a distance from the defect is from the nearest of that site and its H. r²SCAN and LAK are meta-GGAs, and HSE06 is a screened hybrid. A quadrupole coupling, as NMR sees it, is C_Q = eQV_zz/h, where V_zz is the largest principal value in size of the electric field gradient at the nucleus, with the atoms at rest and no spin. η is that tensor's asymmetry, from 0 to 1, and near 1 the sign of C_Q means little. Q is 2.85783 for ²H, −25.58 for ¹⁷O, 772 for ¹¹⁵In, 107 for ⁷¹Ga and 122 for ⁶⁷Zn, in mb (Pyykkö, Mol. Phys. 116, 1328, 2018), the last good to 8%. The cores are frozen, so their polarisation is left out. The atoms described are any H, any hydroxyl's O, the nearest metal to any H on metal and, where electrons are trapped, the nearby metal or pair of metals whose spheres gain most s electrons in r²SCAN. Beside an H, those must also match the metals that hold the electrons in our DFT code. If that leaves no O or no metal, the most changed one is added, which is that within 4 Å whose 1s level the defect moves most, up or down. In, Ga and Zn count as bonded to O within 2.65, 2.35 and 2.5 Å, and to H within 2.45, 2.2 and 2.25, and H to O within 1.3.", "film's_making": "The film is modelled by 7 cubic, periodic and stoichiometric cells of 150 atoms, with no surface and no hydrogen of their own. A learned potential cooled each from a melt, at 30 K/ps from 1,900 to 700 K, at no pressure. Most compositions were cooled more slowly, but those like this one then tend to crystallise. 1 more of this film's cells was dropped for beginning to crystallise. r²SCAN relaxed the cells to zero pressure, though a cube keeps a shear stress of about 1 GPa, and aged them: it put a vacancy (neutral, and +2) or a proton at each O, or a hydride beside each metal atom, relaxed, undid that and relaxed again, and kept any form that was over 0.04 eV lower with no O–O or metal–metal bond. A wider search can still find lower ones. A sputtered or ALD film isn't made so, and its structure may differ.", "known_errors": "Against PySCF's r²SCAN with all electrons in 11 small molecules, the gradients at In, Ga and Zn were on average 10 to 12% too small with the usual potentials, and 2 to 4% with semicore ones, which free the next s and p shells. With either they were about 4% too small at O, and 3% too large at H. In four cells of amorphous InGaZnO₄, semicore potentials raised In's by 10%, Ga's by 9% and Zn's by 4%. No value here is corrected for that. In five defects' cells with the usual potentials, a cutoff of 600 eV or four k-points moved an element's in r²SCAN by under 1% on average. No larger cell was tried, and no second code has repeated a film.", "lab_check": "Against seven measured couplings of Zn, Ga and O in crystalline oxides and hydroxides, r²SCAN's median miss was 20%, which misses our bar of 15%, LAK's 20% and HSE06's 18%. r²SCAN's were 20 to 26% too small at three Ga, 43% at the one Zn, and up to 17% too large at three O. With semicore potentials, which we tried afterwards, its median miss was 18%. We found none at In or H, or in a film.", "series": "Quadrupole couplings: oxygen vacancies in amorphous Ga–Zn oxide (Ga:Zn = 1:5)", "cell": {"name": "cell 3, site 146", "atoms_with_no_defect": "Ga12 Zn60 O78", "side_Å": 12.41, "film's_density_g/cm³": 5.27}, "charge": "+2", "metals_about_the_vacant_site_in_the_perfect_film": "GaZn3", "atoms_within_4_Å_of_the_defect_or_described_below,_by_their_numbers_in_this_cell,_xyz_in_Å": "the vacant site: 0.00 0.00 0.00; O 140: -0.94 1.16 -0.39; Zn 27: -0.81 -0.36 -1.57; Zn 66: -1.28 0.47 1.56; Zn 67: 1.90 -1.35 -0.27; O 104: 0.30 -2.09 -1.09; Ga 11: 0.43 2.44 -0.22; O 105: 0.18 -0.01 2.74; O 80: 1.74 1.88 -1.40; O 77: 0.92 2.43 1.52; Zn 35: 2.08 -0.15 2.42; O 101: 2.21 -1.98 1.48; O 98: 0.04 -0.22 -3.34; O 121: 2.88 -0.53 -1.66; O 100: -2.54 -1.07 -1.96; Zn 52: 1.71 0.71 -2.92; Zn 60: -2.82 2.05 -0.45; O 93: -2.71 1.79 1.53; O 146: -2.39 -0.75 2.76; Zn 25: -0.65 -3.66 -0.36; Zn 48: 0.59 -2.08 -3.09; O 86: 3.49 0.65 1.37; Zn 46: 3.63 1.10 -0.63; Zn 15: 0.41 1.87 3.38", "about_this_form": ["A wider search in r²SCAN has since found a lower form at this site and charge."], "nuclei": [{"nucleus": "¹⁷O of atom 140", "is": "the most changed O within 4 Å", "neighbours_(and_how_many_O_each_metal_has)": "Ga at 1.88 Å (4 O), Zn at 1.93 Å (4 O), Zn at 2.09 Å (4 O), Zn at 2.10 Å (4 O)", "from_the_defect_Å": 1.54, "in_the_perfect_film": "Ga at 1.86 Å (4 O), Zn at 2.00 Å (4 O), Zn at 2.01 Å (4 O), Zn at 2.16 Å (4 O)", "moved_from_there_Å": 1.32, "in_the_perfect_film_in_r²SCAN": {"C_Q_MHz": -3.42, "η": 0.88}, "C_Q_MHz": {"r²SCAN": -3.09, "LAK": -2.99, "HSE06": -3.2}, "η": {"r²SCAN": 0.29, "LAK": 0.34, "HSE06": 0.27}}, {"nucleus": "⁶⁷Zn of atom 67", "is": "the most changed metal within 4 Å", "neighbours": "O at 1.88, 1.89 and 1.94 Å; nearest metal Zn at 2.80 Å", "from_the_defect_Å": 2.35, "in_the_perfect_film": "O at 1.95, 1.97, 1.98 and 1.99 Å; nearest metal Zn at 2.86 Å", "moved_from_there_Å": 0.41, "in_the_perfect_film_in_r²SCAN": {"C_Q_MHz": 7.2, "η": 0.74}, "C_Q_MHz": {"r²SCAN": 52.9, "LAK": 53.9, "HSE06": 53.6}, "η": {"r²SCAN": 0.34, "LAK": 0.33, "HSE06": 0.37}}], "other_atoms_within_4_Å": {"columns": "the atom (and its neighbours), its distance from the defect in Å, C_Q in MHz in the perfect film in r²SCAN, the same here in r²SCAN, LAK and HSE06, and η here in r²SCAN", "rows": ["Zn 27 (4 O) 1.80 19.5 18.9 19.2 19.4 0.33", "Zn 66 (4 O) 2.07 30.8 35.0 35.6 35.2 0.63", "O 104 (Zn4) 2.38 1.98 -1.56 -1.48 -1.59 0.70", "Ga 11 (4 O) 2.49 22.3 18.1 18.2 18.8 0.54", "O 105 (Zn4) 2.75 1.71 1.71 1.69 1.75 0.87", "O 80 (GaZn3) 2.92 -2.95 -3.38 -3.21 -3.53 0.34", "O 77 (GaZn2) 3.02 4.69 4.66 4.40 4.80 0.68", "Zn 35 (4 O) 3.19 39.0 35.7 36.5 36.0 0.66", "O 101 (Zn4) 3.32 -1.17 -1.62 -1.52 -1.67 0.73", "O 98 (Zn4) 3.34 -1.30 -1.68 -1.56 -1.73 0.64", "O 121 (Zn4) 3.37 1.72 2.59 2.48 2.68 0.47", "O 100 (Zn4) 3.39 2.35 1.53 1.51 1.56 0.32", "Zn 52 (4 O) 3.46 -19.5 22.6 23.1 23.2 0.82", "Zn 60 (4 O) 3.52 -18.5 21.9 22.3 22.5 0.85", "O 93 (Zn4) 3.59 -1.74 -1.94 -1.83 -1.98 0.71", "O 146 (Zn4) 3.72 2.15 2.12 2.12 2.16 0.44", "Zn 25 (4 O) 3.74 -18.6 15.9 16.1 16.2 0.63", "Zn 48 (4 O) 3.78 -9.3 10.2 10.4 10.4 0.50", "O 86 (Zn4) 3.81 3.47 3.14 3.04 3.19 0.19", "Zn 46 (5 O) 3.84 10.7 12.0 12.3 12.0 0.74", "Zn 15 (4 O) 3.89 -28.4 -25.1 -25.4 -26.5 0.56"]}, "run_times": ["r²SCAN ground state, with core levels and field gradients, in VASP, 2 runs (149 to 150 atoms): 329 to 536 s each on 16 vCPUs (AMD EPYC).", "LAK ground state, with core levels and field gradients, in VASP (149 atoms): 605 s on 16 vCPUs (AMD EPYC).", "HSE06 ground state, with core levels and field gradients, in VASP (149 atoms): 2,470 s on 16 vCPUs (AMD EPYC)."]}